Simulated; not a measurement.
{"formula": "Cu3Ag", "space_group": "Pmmm", "property": "Bader charges", "method": {"name": "r²SCAN, with Bader's analysis of the density", "program": "our DFT code", "known_error": "In our tests on over 100 crystals, our DFT code's and VASP's mean charges of an element differed by 0.01 e in the median, and by about 0.3 e at most, in perchlorates, where our DFT code's match a calculation with all the electrons."}, "notes": ["A Bader charge is not an oxidation state: in a salt it's usually smaller, and in an alloy it also counts how the atoms share the space.", "Our own script averages the atoms' charges, and gives any maximum of the density on a bond between two like atoms of a non-metal or metalloid to those atoms.", "Electrons between the atoms, as in an electride, count as an atom's unless the density has a maximum there."], "caution": "The crystal's structure or ground state is in some doubt; see the notes after the results.", "values": {"mean_charges_e": {"Cu": 0.04, "Ag": -0.13}, "mean_basin_volumes_Å3": {"Cu": 12.0, "Ag": 15.9}}, "structure": {"cell": {"a": 2.708, "b": 3.484, "c": 5.496}, "sites": [["Cu", "1a", 0, 0, 0], ["Cu", "2t", 0.5, 0.5, 0.2251], ["Ag", "1c", 0, 0, 0.5]], "relaxed_in": "r²SCAN", "starting_structure": "a calculated one from the Open Quantum Materials Database"}, "ground_state": {"method": "r²SCAN", "program": "our DFT code", "energy_above_hull_meV_per_atom": 90, "magnetic_order": "none"}, "notes_on_the_results": {"notes": ["The remaining notes are on the crystal's structure and ground state.", "Another structure of this formula, one from OQMD in space group P4/nmm, lies 32 meV per atom below the crystal."]}, "run_times": {"this_property": ["Our DFT code, r²SCAN single point with Bader charges (4 atoms, 4,032 k-points): 38 s on 4 vCPUs (AMD EPYC)."]}}